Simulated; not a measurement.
{"formula": "BaSr3Zr4O12", "space_group": "Pm", "property": "phonon spectrum", "method": {"name": "harmonic phonons by finite displacements in r²SCAN", "program": "The DFT code for the forces and phonopy 4.13 for the interpolation, with our own scripts for the force constants and sums", "known_error": "In our tests of r²SCAN on insulators without moments, the highest optical frequency at Γ, without any longitudinal shift, was typically 1.3% from the measured one (91 crystals) and the entropy at 298 K 1.2% (62), with nine in ten within about 6 and 4%, but one soft polar mode was 30% too low."}, "notes": ["The force constants are from frozen waves at 8 distinct wavevectors, on a superlattice that is at least 11 Å across.", "The LO–TO splitting is from Born charges and ε∞ found by perturbation theory with r²SCAN.", "The sums over the modes are given whether or not the crystal survives to each temperature, and leave out anharmonicity and thermal expansion.", "An instability between the calculated wavevectors could be missed, as could a weak one to a uniform strain.", "The Debye temperature is that of a Debye spectrum with the same mean frequency, and can lie far from the usual one, which rests on the sound waves.", "The dispersion's lines are in the reciprocal axes of the conventional cell, and run from Γ up to the wave that doubles the primitive cell. A point with * is interpolated, which is least sure for the lowest branches, and can make a real mode imaginary. At ζ = 0 the longitudinal modes have their shift for that direction.", "Wavevectors q are in the reciprocal axes of the conventional cell.", "The remaining notes are on the crystal's structure and ground state.", "The gap in r²SCAN is typically 20 to 30% too narrow, by our tests."], "values": {"has_imaginary_modes": false, "highest_frequency_cm-1": 791, "optical_frequencies_at_gamma_cm-1": [79, 81, 87, 89, 98, 107, 111, 120, 120, 123, 128, 129, 132, 134, 145, 147, 152, 157, 196, 198, 204, 209, 210, 212, 226, 228, 236, 243, 253, 261, 268, 288, 299, 302, 307, 312, 316, 322, 358, 374, 385, 391, 402, 429, 456, 457, 474, 486, 489, 494, 506, 537, 541, 545, 718, 763, 791], "frequencies_at_zone_boundary_cm-1": {"q = (0, 1/2, 0)": [62, 64, 68, 71, 92, 96, 101, 102, 107, 109, 111, 118, 122, 125, 139, 143, 149, 152, 157, 165, 175, 176, 203, 204, 223, 227, 228, 229, 232, 237, 245, 248, 257, 267, 288, 297, 306, 308, 314, 316, 360, 377, 380, 396, 410, 413, 430, 430, 481, 482, 496, 496, 500, 527, 541, 541, 687, 733, 774, 783], "q = (1/2, 0, 1/2)": [66, 76, 76, 85, 93, 96, 98, 100, 105, 106, 123, 124, 125, 130, 136, 139, 142, 148, 162, 181, 190, 196, 200, 202, 217, 226, 237, 243, 249, 251, 262, 269, 271, 278, 288, 294, 309, 313, 314, 316, 359, 363, 370, 373, 430, 432, 453, 454, 458, 466, 476, 479, 483, 491, 544, 548, 711, 726, 758, 767], "q = (1/2, 0, 0)": [69, 78, 80, 84, 91, 92, 95, 98, 102, 104, 112, 121, 130, 136, 136, 147, 161, 165, 169, 177, 192, 193, 196, 201, 216, 225, 232, 240, 241, 245, 260, 270, 275, 280, 293, 296, 308, 314, 320, 322, 346, 348, 359, 359, 429, 439, 440, 446, 474, 478, 505, 511, 515, 522, 528, 534, 730, 736, 761, 765], "q = (1/2, 1/2, 0)": [75, 77, 79, 84, 85, 87, 89, 95, 101, 105, 106, 107, 132, 135, 153, 159, 167, 167, 182, 186, 188, 197, 206, 214, 221, 223, 228, 228, 260, 261, 262, 266, 272, 280, 281, 286, 314, 322, 326, 329, 341, 345, 348, 356, 430, 434, 436, 438, 498, 503, 508, 514, 516, 518, 525, 530, 740, 749, 754, 762], "q = (0, 1/2, 1/2)": [76, 76, 80, 84, 88, 88, 95, 96, 105, 105, 108, 110, 144, 147, 159, 160, 169, 179, 180, 181, 207, 211, 212, 215, 228, 233, 236, 238, 254, 254, 259, 260, 269, 270, 271, 275, 327, 327, 331, 340, 342, 353, 353, 357, 417, 420, 421, 424, 497, 500, 515, 520, 521, 524, 525, 528, 742, 746, 756, 759], "q = (0, 0, 1/2)": [80, 83, 85, 86, 88, 90, 94, 96, 104, 108, 115, 122, 135, 137, 156, 160, 162, 169, 171, 179, 181, 186, 221, 223, 226, 229, 233, 241, 252, 255, 261, 267, 277, 284, 286, 287, 287, 293, 325, 332, 346, 358, 368, 373, 414, 419, 430, 433, 474, 478, 510, 515, 522, 528, 529, 531, 730, 734, 761, 764], "q = (1/2, 1/2, 1/2)": [81, 85, 88, 89, 92, 92, 95, 97, 105, 105, 107, 109, 137, 137, 141, 143, 165, 167, 177, 183, 185, 192, 194, 199, 233, 234, 236, 238, 256, 259, 269, 269, 287, 296, 299, 301, 307, 317, 318, 320, 339, 344, 347, 355, 439, 440, 444, 447, 469, 469, 480, 483, 508, 516, 536, 539, 732, 743, 744, 755]}, "dispersion_cm-1": {"(ζ, 0, 0)": {"ζ = 0": [0, 0, 0, 79, 84, 87, 91, 99, 107, 111, 120, 120, 123, 128, 130, 132, 134, 145, 152, 154, 159, 197, 202, 204, 209, 210, 226, 228, 236, 242, 249, 260, 268, 288, 289, 302, 304, 312, 316, 317, 358, 374, 385, 391, 402, 417, 430, 456, 457, 474, 486, 490, 494, 537, 541, 545, 704, 718, 763, 791], "ζ = 1/4*": [48, 52, 77, 86, 90, 92, 97, 98, 100, 108, 114, 117, 126, 130, 137, 142, 146, 150, 152, 153, 180, 190, 200, 212, 214, 229, 229, 233, 235, 240, 257, 267, 283, 285, 288, 300, 301, 309, 315, 321, 343, 353, 376, 384, 412, 428, 440, 452, 464, 481, 488, 498, 506, 530, 538, 541, 712, 731, 755, 786], "ζ = 1/2": [69, 78, 80, 84, 91, 92, 95, 98, 102, 104, 112, 121, 130, 136, 136, 147, 161, 165, 169, 177, 192, 193, 196, 201, 216, 225, 232, 240, 241, 245, 260, 270, 275, 280, 293, 296, 308, 314, 320, 322, 346, 348, 359, 359, 429, 439, 440, 446, 474, 478, 505, 511, 515, 522, 528, 534, 730, 736, 761, 765]}, "(0, ζ, 0)": {"ζ = 0": [0, 0, 0, 79, 81, 89, 89, 98, 111, 112, 120, 121, 124, 128, 129, 132, 145, 147, 147, 153, 157, 196, 198, 205, 210, 213, 226, 227, 236, 243, 253, 261, 268, 288, 298, 299, 303, 307, 313, 322, 358, 374, 385, 391, 400, 402, 429, 457, 457, 474, 489, 489, 506, 537, 541, 545, 684, 732, 763, 791], "ζ = 1/4*": [38, 38, 67, 76, 87, 87, 92, 99, 105, 110, 114, 120, 123, 132, 134, 137, 147, 150, 154, 158, 172, 188, 192, 208, 209, 216, 223, 228, 237, 244, 248, 257, 261, 281, 296, 301, 306, 307, 312, 316, 359, 375, 383, 397, 400, 410, 424, 449, 472, 478, 487, 492, 504, 535, 539, 544, 686, 732, 767, 789], "ζ = 1/2": [62, 64, 68, 71, 92, 96, 101, 102, 107, 109, 111, 118, 122, 125, 139, 143, 149, 152, 157, 165, 175, 176, 203, 204, 223, 227, 228, 229, 232, 237, 245, 248, 257, 267, 288, 297, 306, 308, 314, 316, 360, 377, 380, 396, 410, 413, 430, 430, 481, 482, 496, 496, 500, 527, 541, 541, 687, 733, 774, 783]}, "(0, 0, ζ)": {"ζ = 0": [0, 0, 0, 80, 81, 87, 90, 102, 107, 112, 120, 120, 123, 128, 132, 134, 144, 145, 151, 152, 157, 198, 202, 204, 209, 212, 222, 228, 236, 236, 252, 260, 268, 288, 299, 302, 307, 312, 316, 322, 358, 374, 385, 387, 391, 402, 429, 456, 457, 474, 486, 494, 504, 537, 541, 545, 701, 718, 763, 791], "ζ = 1/4*": [52, 53, 76, 85, 92, 92, 96, 101, 102, 109, 114, 120, 131, 137, 138, 143, 148, 152, 158, 165, 180, 195, 200, 214, 217, 223, 229, 243, 244, 248, 259, 270, 274, 275, 285, 291, 299, 312, 316, 333, 343, 361, 383, 392, 396, 402, 433, 448, 463, 482, 494, 501, 510, 531, 540, 541, 710, 730, 754, 786], "ζ = 1/2": [80, 83, 85, 86, 88, 90, 94, 96, 104, 108, 115, 122, 135, 137, 156, 160, 162, 169, 171, 179, 181, 186, 221, 223, 226, 229, 233, 241, 252, 255, 261, 267, 277, 284, 286, 287, 287, 293, 325, 332, 346, 358, 368, 373, 414, 419, 430, 433, 474, 478, 510, 515, 522, 528, 529, 531, 730, 734, 761, 764]}}, "density_of_states": {"bin_width_cm-1": 40, "percent_of_modes": [0, 4, 16, 9, 9, 9, 9, 9, 6, 3, 5, 3, 7, 4, 0, 0, 0, 1, 4, 2]}, "mean_frequency_cm-1": 294, "mean_frequency_by_element_cm-1": {"Ba": 113, "Sr": 120, "Zr": 232, "O": 374}, "debye_temperature_of_the_mean_frequency_K": 565, "widest_gap_cm-1": 134, "branch_groups": [{"branches": 56, "range_cm-1": [0, 550], "kinetic_energy_percent": {"O": 57, "Zr": 21, "Sr": 16}}, {"branches": 4, "range_cm-1": [684, 791], "kinetic_energy_percent": {"O": 96}}], "zero_point_energy_meV_per_atom": 54.7, "vibrational_free_energy_meV_per_atom": {"50 K": 55, "100 K": 52, "200 K": 41, "298 K": 20, "600 K": -81, "1000 K": -271}, "vibrational_entropy_J_per_K_mol_atoms": {"50 K": 1.8, "100 K": 6.5, "200 K": 16.1, "298 K": 23.7, "600 K": 39.3, "1000 K": 51.6}, "isochoric_heat_capacity_J_per_K_mol_atoms": {"50 K": 4.1, "100 K": 10.1, "200 K": 17.3, "298 K": 20.6, "600 K": 23.6, "1000 K": 24.4}, "isochoric_specific_heat_at_298_K_J_per_g_K": 0.43, "mean_on_site_force_constant_N_per_m": {"Ba": 126, "Sr": 94, "Zr": 350, "O": 162}, "rms_displacement_along_one_axis_at_298_K_Å": {"Ba": 0.077, "Sr": 0.092, "Zr": 0.058, "O": 0.093}, "rms_displacement_along_one_axis_at_0_K_Å": {"Ba": 0.035, "Sr": 0.043, "Zr": 0.032, "O": 0.061}, "rms_displacement_by_axis_at_298_K_Å": {"Ba": {"a": 0.076, "b": 0.075, "c": 0.079}, "Sr": {"a": 0.088, "b": 0.093, "c": 0.096}, "Zr": {"a": 0.058, "b": 0.058, "c": 0.058}, "O": {"a": 0.09, "b": 0.093, "c": 0.096}}}, "structure": {"cell": {"a": 5.845, "b": 8.259, "c": 5.862, "beta": 90.18}, "sites": [["Ba", "1a", 0.0002, 0, 0.0014], ["Sr", "1a", 0.4896, 0, 0.4873], ["Sr", "1b", 0.4981, 0.5, 0.5337], ["Sr", "1b", 0.9905, 0.5, 0.0411], ["Zr", "2c", 0.4952, 0.2531, 0.0117], ["Zr", "2c", 0.9963, 0.2524, 0.5154], ["O", "1a", 0.5437, 0, 0.0366], ["O", "1a", 0.9279, 0, 0.5099], ["O", "1b", 0.064, 0.5, 0.5087], ["O", "1b", 0.4231, 0.5, 0.9853], ["O", "2c", 0.2226, 0.2294, 0.2386], ["O", "2c", 0.2803, 0.2126, 0.7285], ["O", "2c", 0.7212, 0.2909, 0.2878], ["O", "2c", 0.7764, 0.2862, 0.7926]], "relaxed_in": "r²SCAN", "starting_structure": "a calculated one from the Materials Project"}, "ground_state": {"method": "r²SCAN", "program": "dft", "energy_above_hull_meV_per_atom": 9, "magnetic_order": "none"}, "notes_on_the_results": {"notes": ["The optical frequencies at Γ are without the shift of the longitudinal modes, which takes none above the highest.", "The zone's boundary is listed only where a wave doubles the cell. The softest mode there has 58% of its kinetic energy on Sr, 25% on Zr and 16% on O, and moves the atoms mostly along c. Sr moves furthest."]}, "run_times": {"this_property": ["r²SCAN single point, 69 runs (20 atoms, 32 k-points): 15 to 31 s each on 4 vCPUs (AMD EPYC), summing to 26 min.", "r²SCAN single point, 222 runs (40 atoms, 16 k-points): 9 to 25 s each on 16 vCPUs, summing to 52 min.", "r²SCAN DFPT permittivity and Born charges with their ground state (20 atoms, 36 k-points, further k-points of its own for the field's response): 24 s on 16 vCPUs (AMD EPYC).", "phonopy, phonon spectrum and thermal properties from given force constants (20 atoms): 5 s on 4 vCPUs (AMD EPYC).", "phonopy, phonon density of states from given force constants (20 atoms): 2 s on 4 vCPUs (AMD EPYC).", "phonopy, phonon dispersion from given force constants (20 atoms): 2 s on 4 vCPUs (AMD EPYC).", "Together these used 16 vCPU-hours."]}}